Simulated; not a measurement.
{"formula": "AcVO4", "space_group": "I4_1/amd", "property": "orbital make-up of the electronic states", "method": {"name": "r²SCAN, with Löwdin's projections of the states", "program": "our DFT code", "known_error": "In our tests on 61 crystals, our DFT code and VASP agreed within 0.05 eV on a centre and 1 point on a share nine times in ten, but another choice of orbitals often changes a share by 10 to 60% of itself, and typically moves a centre by 0.1 eV, or by 0.3 for an early metal's d and 0.7 for a metal's p."}, "notes": ["Our DFT code projects the states on free atoms' orbitals, made orthogonal by Löwdin's method, and our own script averages over energy, so counts and shares are approximate.", "A shell's centre is the mean energy of the middle 80% of its filled states, over all its element's atoms, and its marks are the means around their 10% and 90% points. Its count includes its share of the bonds, so a formally empty shell has one too.", "What a shell has below the lowest energy that is counted, as in the 2s bands of N, O and F, is left out, so its count can be short.", "Energies are from the valence-band top, and states are counted down to −12 eV. A shell may have gaps between its marks, so its centre is a mean and needn't be a level. Weight in a distant band can pull a mark far out, and the centre too.", "The shares of the highest filled and the lowest empty state are means over any states that are degenerate with them. Those within 0.3 eV can differ, since a flatter band nearby can outweigh that state.", "The rest of the states lies in shells that aren't named, such as most elements' outer s, or in no orbital, as between the atoms. Most metals' empty p shells aren't projected on, so their neighbours' counts and shares take in part of that weight.", "The d shell of Ac is wide enough to take in part of the neighbours' states, so its weight in the filled states can be too high.", "The f shell of Ac is empty in the free atom, so its count is mixed in from other states, and its weight in the filled states depends much on the projection.", "The values leave out spin–orbit coupling.", "The remaining notes are on the crystal's structure and ground state.", "In our tests on thirteen oxides of pentavalent V, the gap in r²SCAN was from 13% narrower than the measured one to 30% wider, and more often wider."], "values": {"filled_shells": {"Ac 6d": {"electrons_per_atom": 1.0, "centre_eV": -2.25, "lower_mark_eV": -3.3, "upper_mark_eV": -0.9}, "Ac 5f": {"electrons_per_atom": 0.4, "centre_eV": -1.61, "lower_mark_eV": -3.2, "upper_mark_eV": -0.4}, "V 3d": {"electrons_per_atom": 3.0, "centre_eV": -2.72, "lower_mark_eV": -3.4, "upper_mark_eV": -1.9}, "O 2p": {"electrons_per_atom": 4.8, "centre_eV": -1.7, "lower_mark_eV": -3.2, "upper_mark_eV": -0.4}}, "shares_within_0.3_eV_of_the_valence_band_top_percent": {"O 2p": 96, "Ac 5f": 1, "the rest": 2}, "shares_within_0.3_eV_of_the_conduction_band_bottom_percent": {"V 3d": 67, "Ac 6d": 18, "O 2p": 12, "Ac 5f": 1, "the rest": 1}, "shares_of_the_highest_filled_state_percent": {"O 2p": 96, "Ac 5f": 1, "the rest": 3}, "shares_of_the_lowest_empty_state_percent": {"V 3d": 68, "Ac 6d": 24, "O 2p": 8}}, "structure": {"origin_choice": 2, "cell": {"a": 7.644, "c": 6.712}, "sites": [["Ac", "4a", 0, 0.75, 0.125], ["V", "4b", 0, 0.25, 0.375], ["O", "16h", 0, 0.0763, 0.2135]], "relaxed_in": "r²SCAN", "starting_structure": "a calculated one, made by putting other elements into a structure from the Materials Project or the Crystallography Open Database and relaxing it with the learned potential PET-OMat"}, "ground_state": {"method": "r²SCAN", "program": "our DFT code", "energy_above_hull_meV_per_atom": 0, "magnetic_order": "none"}, "run_times": {"this_property": ["Our DFT code, r²SCAN single point with density of states (12 atoms, 5×5×5 k-mesh, 11×11×11 k-mesh for the density of states): 19 s on 16 vCPUs (Intel Xeon)."]}}